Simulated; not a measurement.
{"formula": "C6H14Cl2Na2O9S2", "space_group": "C2/c", "property": "band gap", "method": {"name": "HSE06, without phonons or spin–orbit coupling, but for the values that name the coupling", "program": "dft"}, "notes": ["HSE06's band edges were sought on its k-mesh, at points where the ground state's bands lie at or near their edges, and where its own levels pointed to a narrower gap. So a place that symmetry doesn't fix is usually taken from those bands, and is only rough.", "Coordinates of k are in the reciprocal axes of the conventional cell."], "values": {"band_gap_eV": 6.66, "gap_type": "indirect, but nearly direct", "valence_top_at": "near k = (0.83, 0.37, 0)", "conduction_bottom_at": "Γ", "least_direct_gap_eV": 6.68, "least_direct_gap_at": "zone-boundary point k = (1, 0, 0)", "band_gap_with_spin_orbit_eV": 6.66}, "structure": {"cell": {"a": 27.494, "b": 5.268, "c": 10.457, "beta": 102.4}, "sites": [["Na", "8f", 0.0448, 0.1097, 0.1296], ["H", "8f", 0.02, 0.2471, 0.8136], ["H", "8f", 0.0964, 0.3221, 0.742], ["H", "8f", 0.1274, 0.0344, 0.4667], ["H", "8f", 0.1609, 0.4436, 0.6772], ["H", "8f", 0.1601, 0.3209, 0.4536], ["H", "8f", 0.1822, 0.1243, 0.1729], ["H", "8f", 0.2226, 0.114, 0.6337], ["C", "8f", 0.1327, 0.2308, 0.5007], ["C", "8f", 0.1497, 0.2478, 0.6501], ["C", "8f", 0.194, 0.0727, 0.6883], ["O", "4e", 0, 0.8648, 0.25], ["O", "8f", 0.036, 0.2339, 0.4745], ["O", "8f", 0.0705, 0.3995, 0.2955], ["O", "8f", 0.0795, 0.3573, 0.9948], ["O", "8f", 0.1125, 0.17, 0.7161], ["S", "8f", 0.0752, 0.3874, 0.4385], ["Cl", "8f", 0.2231, 0.1032, 0.8592]], "relaxed_in": "r²SCAN+rVV10", "starting_structure": "a measured one from the Crystallography Open Database"}, "ground_state": {"method": "r²SCAN+rVV10", "program": "dft", "energy_above_hull_meV_per_atom": 166, "band_gap_eV": 5.42, "magnetic_order": "none"}, "notes_on_the_results": {"notes": ["Spin–orbit coupling doesn't change the gap in r²SCAN on this structure, and so is taken not to change HSE06's.", "The remaining notes are on the crystal's structure and ground state.", "Its volume ends 6% smaller than in the measured structure from which it began. The calculation leaves out thermal and zero-point expansion."], "on_the_method": {"known_error": "In our tests on 19 crystals other than halides to which it gave over 6 eV, HSE06 missed the measured gap, mostly an edge of absorption, by 0.65 eV on average, and was usually too narrow."}}, "run_times": {"this_property": ["HSE06 single point with band energies (70 atoms, 10 k-points, bands at 5 k-points): 31 s on 32 vCPUs (AMD EPYC).", "r²SCAN single point, 2 runs (70 atoms): 8 s (15 k-points) and 18 s (60 k-points) on 16 vCPUs (AMD EPYC).", "r²SCAN single point with band energies, 2 runs (70 atoms, 15 k-points): 14 s (bands at 26 k-points) and 22 s (bands at 41 k-points) on 16 vCPUs (AMD EPYC).", "r²SCAN+SOC single point with band energies (70 atoms, 15 k-points, with a search for the band edges over many further k-points): 43 s on 16 vCPUs (AMD EPYC).", "Together these used 45 vCPU-minutes.", "Of these, the runs added for a study of the band edges with spin–orbit coupling (methods run: r²SCAN, r²SCAN+SOC) used 28 vCPU-minutes.", "A calculation may also rest on runs that weren't added for it."]}}